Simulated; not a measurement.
{"formula": "BaIn2O4", "space_group": "P2_1/c", "property": "relaxed structure and ground state", "method": {"name": "B3LYP", "program": "dft", "in_general": "The crystal is relaxed with density functional theory in a plane-wave PAW code, using B3LYP, a hybrid functional that was fitted to molecules, with a fifth of exact exchange, with spin. DFT starts from a learned potential's guess (PET-MAD or PET-OMat) where that lies near the starting structure, and from the starting structure too where the guess goes far. A few collinear magnetic orders are tried wherever a moment survives, and the relaxation keeps the starting symmetry unless such an order lowers it. All this is at 0 K, for perfectly ordered crystals, without zero-point energy, spin–orbit coupling, a Hubbard U or long-range dispersion forces. Here r²SCAN relaxes each crystal first and searches its magnetic orders. B3LYP then relaxes it again on a coarser k-mesh, and its energy is corrected to the usual mesh by the change that r²SCAN shows between the two. In HSE06, where we tested it, that leaves an error of about 2 meV per atom in an insulator, and up to 20 in a metal. Where both functionals give a crystal no moments and a gap of over 0.15 eV, and r²SCAN shows that the coarser mesh displaces its structure, that is corrected in the same way."}, "structure": {"cell": {"a": 10.545, "b": 5.905, "c": 14.677, "beta": 110.44}, "sites": [["Ba", "4e", 0.0776, 0.2442, 0.4396], ["Ba", "4e", 0.2465, 0.741, 0.3108], ["In", "4e", 0.0807, 0.2419, 0.1863], ["In", "4e", 0.2742, 0.7525, 0.5727], ["In", "4e", 0.3785, 0.2485, 0.6964], ["In", "4e", 0.4423, 0.2481, 0.4507], ["O", "4e", 0.0082, 0.0207, 0.2691], ["O", "4e", 0.0926, 0.6911, 0.4472], ["O", "4e", 0.1863, 0.0472, 0.6139], ["O", "4e", 0.217, 0.5105, 0.6575], ["O", "4e", 0.2873, 0.2037, 0.8188], ["O", "4e", 0.3693, 0.58, 0.9825], ["O", "4e", 0.4176, 0.05, 0.0651], ["O", "4e", 0.4549, 0.5931, 0.1963]], "relaxed_in": "B3LYP", "starting_structure": "a calculated one from the Materials Project", "before_relaxation": {"space_group": "P2_1/c", "cell": {"a": 10.577, "b": 5.93, "c": 14.674, "beta": 109.97}, "sites": [["Ba", "4e", 0.0797, 0.2437, 0.4388], ["Ba", "4e", 0.2447, 0.7424, 0.3093], ["In", "4e", 0.0822, 0.2426, 0.1863], ["In", "4e", 0.2733, 0.7492, 0.5704], ["In", "4e", 0.3788, 0.2457, 0.6939], ["In", "4e", 0.4443, 0.2461, 0.4468], ["O", "4e", 0.0093, 0.0172, 0.2682], ["O", "4e", 0.0907, 0.6934, 0.4469], ["O", "4e", 0.1883, 0.0432, 0.6146], ["O", "4e", 0.2167, 0.5073, 0.6556], ["O", "4e", 0.2835, 0.2016, 0.8177], ["O", "4e", 0.3674, 0.5788, 0.9798], ["O", "4e", 0.4186, 0.0523, 0.0652], ["O", "4e", 0.4602, 0.5962, 0.1917]]}}, "values": {"volume_Å3_per_atom": 15.29, "density_g_per_cm3": 6.68, "formation_energy_eV_per_atom": -2.009, "band_gap_eV": 2.95, "least_direct_gap_eV": 2.95, "magnetic_order": "none"}, "notes_on_the_results": {"notes": ["Relaxed BaIn₂O₄: space group P2_1/c, 56 atoms in the primitive cell, 15.29 Å³ per atom, 6.68 g/cm³", "Neighbours: Ba1 has 11 O at 2.64 to 3.49 Å [1 more O at 3.62 Å]. Ba2 has 9 O at 2.61 to 3.32 Å [1 more O at 3.55 Å]. In1 and In2 have 6 O at 2.10 to 2.38 Å [InO₆ octahedron, uneven bonds, angles 77 to 103°]. In3 has 6 O at 2.12 to 2.42 Å. In4 has 6 O (5 at 2.07 to 2.38 and 1 at 2.88 Å). O1 has 2 In at 2.10 and 2.11 Å (163° apart) and 4 Ba (3 at 2.69 to 2.89 and 1 at 3.31 Å). O2 has 2 In at 2.17 and 2.18 Å (162° apart) and 4 Ba at 2.64 to 3.27 Å. O3 has 3 In (1 at 2.16, 1 at 2.18 and 1 at 2.30 Å) and 3 Ba (1 at 2.68, 1 at 3.13 and 1 at 3.22 Å). O4 and O6 have 3 In at 2.12 to 2.22 Å and 2 Ba (1 at 2.61 to 2.62 and 1 at 3.27 to 3.49 Å). O5 has 3 In (1 at 2.07, 1 at 2.33 and 1 at 2.38 Å) and 3 Ba (1 at 2.66 and 2 at 3.30 Å). O7 has 4 In at 2.15 to 2.42 Å. O8 has 4 In (3 at 2.12 to 2.31 and 1 at 2.88 Å) and 1 Ba at 3.32 Å. The shortest In–In distance is 3.09 Å and Ba–In 3.47 Å.", "Formation energy: −2.009 eV per atom, from bcc Ba (space group Im-3m), tetragonal In (space group I4/mmm) and O₂ molecules.", "Magnetism: no moments.", "r²SCAN had relaxed the crystal to 14.80 Å³ per atom.", "Band gap (B3LYP): 2.95 eV, direct, at Γ. On this structure r²SCAN's gap is 1.80 eV, and direct."]}, "run_times": {"this_calculation": ["The learned potential PET-MAD, first guess at the structure, which DFT may not use (56 atoms): 16 s on 4 vCPUs (Intel Xeon).", "r²SCAN single point, 3 runs (56 atoms): from 39 s (8 k-points) to 1.8 min (12 k-points, spin-polarised) on 4 vCPUs, summing to 3.4 min.", "r²SCAN single point (56 atoms, 50 k-points): 47 s on 16 vCPUs (AMD EPYC).", "r²SCAN relaxation (56 atoms, 12 k-points, 5 steps): 46 s on 4 vCPUs (AMD EPYC 9R45).", "B3LYP relaxation (56 atoms, 8 k-points, 6 steps): 2.3 min on 32 vCPUs (AMD EPYC).", "r²SCAN single point with band energies, 2 runs (56 atoms, 12 k-points): 12 s (bands at 5 k-points) and 29 s (bands at 40 k-points) on 16 vCPUs (AMD EPYC).", "B3LYP single point with band energies (56 atoms, 12 k-points, bands at 1 k-point): 59 s on 32 vCPUs (AMD EPYC).", "Together these used 2.4 vCPU-hours."]}}